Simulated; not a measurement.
{"formula": "Ti3AlN", "space_group": "Pm-3m", "property": "phonon-limited electrical resistivity", "method": {"name": "An attempt at harmonic phonons and their coupling to the electrons by linear response in r²SCAN, without spin–orbit coupling", "program": "dft", "known_error": "In our tests, several metals that have been made had an imaginary phonon in PBEsol, and of the 48 that didn't, three had one in r²SCAN."}, "notes": ["The remaining notes are on the crystal's structure and ground state.", "A real form can lie above another if it is made at high pressure or temperature. DFT can also misrank two forms, as r²SCAN puts rutile above anatase, and hcp Co above bcc."], "values": {"resistivity_300K_microohm_cm": null}, "structure": {"cell": {"a": 4.111}, "sites": [["Ti", "3c", 0, 0.5, 0.5], ["Al", "1a", 0, 0, 0], ["N", "1b", 0.5, 0.5, 0.5]], "relaxed_in": "r²SCAN", "starting_structure": "a calculated one from the Materials Project"}, "ground_state": {"method": "r²SCAN", "program": "dft", "energy_above_hull_meV_per_atom": 54, "magnetic_order": "none"}, "notes_on_the_results": {"notes": ["No value is given. In r²SCAN it has an imaginary harmonic phonon, of 8.1i meV at q = (0.33, 0.33, 0) in the reciprocal axes of the cell that is given. The crystal may distort, or be held by its atoms' own motion, or the functional may be wrong. In that phonon, Ti has 97% of the atoms' mean square displacement. Of the mean square motion between Ti and its nearest neighbours (N), 1% is along the bonds and the rest across them. The run stops at the first phonon past about 2.5i meV, so any that it hadn't reached may be more strongly imaginary.", "The remaining notes are on the crystal's structure and ground state.", "The crystal lies 54 meV per atom above another structure of this formula, one built by analogy with a form of Hf₃AlN, in space group Cmcm."]}, "run_times": {"this_property": ["r²SCAN single point, 2 runs (5 atoms): 4 s (128 k-points) and 6 s (1,372 k-points) on 4 vCPUs (AMD EPYC).", "r²SCAN relaxation (5 atoms, 9×9×9 k-mesh, 4 steps): 5 s on 4 vCPUs (AMD EPYC).", "r²SCAN DFPT electron–phonon coupling with its ground state, Boltzmann resistivity and Eliashberg equations, stopped early after an imaginary phonon (5 atoms, 9×9×9 k-mesh, 3×3×3 q-mesh): 7.1 min on 16 vCPUs (AMD EPYC).", "Together these used 1.9 vCPU-hours."]}}